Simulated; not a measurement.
{"formula": "Y2MnO4(AsO4)", "space_group": "I-4m2", "property": "electric field gradients and quadrupole couplings", "method": {"name": "r²SCAN+U (U = 1.7 eV on Mn)", "program": "dft", "known_error": "In our tests on 74 crystals, none a known magnet or with a U, 83 quadrupole couplings lay typically 10% from the measured ones, but small ones can be far off, and in four salts with nearly degenerate d orbitals Fe's Mössbauer splittings were mostly 1.6 to 3 times too large."}, "notes": ["The gradients are for atoms at rest. Vzz is the tensor's principal value of largest size. A coupling is the size of eQVzz/h, for the isotope's tabulated quadrupole moment Q (Stone, IAEA, INDC(NDS)-0833, 2021). A site's number counts its element's sites in the structure's order.", "The gradients are those of the magnetic state, whose order, uneven filling of the orbitals or slight distortion can give a site a gradient or an asymmetry that the structure's symmetry forbids. Where it makes a site's atoms differ, the largest is given. An NQR line leaves out the hyperfine field of that order, which would split it.", "The remaining notes are on the crystal's structure and ground state.", "In our tests on oxides, the gap in r²SCAN with a U missed measured ones by 0.5 eV on average, and was about as often too wide as too narrow.", "r²SCAN+U can choose the wrong magnetic order, or give one to a crystal that really has none."], "caution": "The crystal's structure or ground state is in some doubt; see the notes after the results.", "structure": {"cell": {"a": 7.086, "c": 6.256}, "sites": [["Y", "2a", 0, 0, 0], ["Y", "2c", 0, 0.5, 0.25], ["Mn", "2b", 0, 0, 0.5], ["As", "2d", 0, 0.5, 0.75], ["O", "8i", 0.1812, 0, 0.6748], ["O", "8i", 0.3189, 0, 0.0749]], "relaxed_in": "r²SCAN+U (U = 1.7 eV on Mn)", "starting_structure": "a calculated one, made by putting other elements into a structure from the Materials Project or the Crystallography Open Database and relaxing it with the learned potential PET-OMat"}, "values": {"sites": {"Y1": {"Vzz_1e21_V_per_m2": 1.57, "asymmetry": 0.0}, "Y2": {"Vzz_1e21_V_per_m2": -1.16, "asymmetry": 0.0}, "Mn": {"Vzz_1e21_V_per_m2": -4.33, "asymmetry": 0.0, "isotope": "55Mn", "quadrupole_coupling_size_MHz": 34.5, "highest_NQR_line_MHz": 10.4}, "As": {"Vzz_1e21_V_per_m2": -3.56, "asymmetry": 0.0, "Vzz_axis": "along c", "isotope": "75As", "quadrupole_coupling_size_MHz": 26.8, "highest_NQR_line_MHz": 13.4}, "O1": {"Vzz_1e21_V_per_m2": 7.98, "asymmetry": 0.14, "isotope": "17O", "quadrupole_coupling_size_MHz": 4.94, "highest_NQR_line_MHz": 1.48}, "O2": {"Vzz_1e21_V_per_m2": 12.7, "asymmetry": 0.09, "isotope": "17O", "quadrupole_coupling_size_MHz": 7.89, "highest_NQR_line_MHz": 2.36}}}, "ground_state": {"method": "r²SCAN+U", "program": "dft", "energy_above_hull_meV_per_atom": 67, "magnetic_order": "antiferromagnetic"}, "notes_on_the_results": {"notes": ["By Löwdin's projections, As's p orbital along the axis of Vzz holds 0.66 electrons, and the two across it 0.67 each on average. These counts move charge from anions to cations, so they compare only between sites with like neighbours, and to about 0.03 electron. In our tests an imbalance of under 0.2 electron followed the gradient poorly.", "The remaining notes are on the crystal's structure and ground state.", "The electrons with a U may settle in several states, and this is the lowest that a search found in this cell."]}, "run_times": {"this_property": ["r²SCAN+U single point with electric field gradients (24 atoms, 128 k-points, spin-polarised): 62 s on 16 vCPUs (AMD EPYC).", "r²SCAN+U single point (24 atoms, 128 k-points, spin-polarised): 72 s on 16 vCPUs (AMD EPYC).", "Together these used 36 vCPU-minutes."]}}